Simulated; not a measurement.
{"material": "amorphous Sc₀.₈Si₀.₂O₁.₆ on GaN", "family": "amorphous insulators on GaN and silicon carbide", "design": {"channel": "GaN", "host": "Sc", "guest": "Si", "share": 0.2, "nitrogen": 0}, "what": "one periodic stack of amorphous Sc₀.₈Si₀.₂O₁.₆ and GaN(0001), with two interfaces", "formula": "Ga120Sc36H18N120O81Si9", "method": "Quenched from the melt with the learned potential PET-MAD, and partly relaxed in r²SCAN with the channel's inner planes held. The barriers use this stack's line-up, HSE06 edges for the channel, and dielectric-dependent PBE0 edges for the vibrating glass. The channel is two mirrored halves, whose backs are capped with hydrogen and face each other across a gap.", "check_against_measurements": {"summary": "Barriers for holes were compared with 18 photoemission values from three groups, mostly of simple oxides on GaN. A change of insulator within one group's values was 0.63 eV off, against 1.03 eV for predicting no change, but among the metal oxides alone it was hardly better than predicting no change. Barriers for electrons failed the same check (1.6 eV off, no better than no change), and oxynitrides, the interface's own dipole and the other properties are unchecked.", "properties": {"barrier for holes": {"bar": "missed, with an error in a change of 0.63 eV, where 0.5 was allowed and predicting no change gives 1.03", "least_change_taken_as_resolved": "0.65 eV"}}, "failed": {"barrier for electrons": "an error in a change of 1.63 eV, against a bar of 0.50 and 1.60 for predicting no change"}}, "known_limit": "Against 12 measured cases on GaN and SiC, ten of this method's conduction edges were within about 0.8 eV, as often high as low. MgO's was about 3 eV too low, and that of an oxide of Al and Ti 1.5 eV too high. So a change in the barrier for electrons between insulators was no better than predicting none.", "caveats": ["By our own rule, a cell is partly crystallised if its cations' strongest Bragg peak is over half a perfect crystal's. Glassy ones have 0.15 to 0.4 of it, and some lie between.", "The hybrid's gaps of these glasses can miss those of real films by about 2 eV either way. Silica's is 9.9 eV against a measured 8.9 (Afanas'ev and Stesmans, 2000), and MgO's barriers on GaN are 2.3 eV for holes and 0.1 for electrons, against a measured 1.2 and 2.8 (Supardan and colleagues, 2019)."], "quench_ps": 13.8, "partly_crystallised": false, "strongest_bragg_peak_of_the_cations": 0.277, "barriers_ev": {"electrons": 2.628, "holes": 0.705}, "r2scan_gap_at_one_k_point_ev": 1.886, "largest_force_left_ev_angstrom": 0.084, "structure_from_learned_potential": {"lattice_angstrom": [[9.567, 5.524, 0.0], [-9.567, 5.524, 0.0], [0.0, 0.0, 46.478]], "sites_fractional": [["Ga", 0.0017, 0.4994, 0.6035], ["Ga", 0.1701, 0.8336, 0.6028], ["Ga", 0.0013, 0.001, 0.6033], ["Ga", 0.1688, 0.3344, 0.6045], ["Ga", 0.3351, 0.6672, 0.6032], ["Ga", 0.335, 0.167, 0.6046], ["Ga", 0.5006, 0.4995, 0.6047], ["Ga", 0.6686, 0.834, 0.604], ["Ga", 0.5009, 0.9998, 0.6028], ["Ga", 0.6675, 0.3346, 0.6028], ["Ga", 0.8332, 0.6659, 0.6028], ["Ga", 0.8367, 0.1674, 0.6032], ["N", 0.1681, 0.6662, 0.5897], ["N", 0.3357, 0.0025, 0.5895], ["N", 0.1691, 0.1676, 0.5904], ["N", 0.335, 0.4992, 0.5901], ["N", 0.5028, 0.8343, 0.5895], ["N", 0.4999, 0.3335, 0.5901], ["N", 0.666, 0.6661, 0.5902], ["N", 0.8344, 0.9996, 0.5897], ["N", 0.669, 0.1677, 0.5899], ["N", 0.8344, 0.5002, 0.5894], ["N", 0.0009, 0.8334, 0.5898], ["N", 0.0029, 0.333, 0.5897], ["Ga", 0.1669, 0.6664, 0.5478], ["Ga", 0.3337, 0.0008, 0.5477], ["Ga", 0.1673, 0.1671, 0.5482], ["Ga", 0.3336, 0.4996, 0.5481], ["Ga", 0.5005, 0.8334, 0.5477], ["Ga", 0.4997, 0.3334, 0.548], ["Ga", 0.6662, 0.6664, 0.548], ["Ga", 0.8333, 0.9998, 0.5478], ["Ga", 0.6671, 0.1668, 0.5478], ["Ga", 0.8336, 0.5, 0.5476], ["Ga", 0.0001, 0.8334, 0.5478], ["Ga", 0.0007, 0.3333, 0.5479], ["N", 0.0, 0.5, 0.534], ["N", 0.1667, 0.8333, 0.534], ["N", 0.0, 0.0, 0.534], ["N", 0.1667, 0.3333, 0.534], ["N", 0.3333, 0.6667, 0.534], ["N", 0.3333, 0.1667, 0.534], ["N", 0.5, 0.5, 0.534], ["N", 0.6667, 0.8333, 0.534], ["N", 0.5, 0.0, 0.534], ["N", 0.6667, 0.3333, 0.534], ["N", 0.8333, 0.6667, 0.534], ["N", 0.8333, 0.1667, 0.534], ["Ga", 0.0, 0.5, 0.4919], ["Ga", 0.1667, 0.8333, 0.4919], ["Ga", 0.0, 0.0, 0.4919], ["Ga", 0.1667, 0.3333, 0.4919], ["Ga", 0.3333, 0.6667, 0.4919], ["Ga", 0.3333, 0.1667, 0.4919], ["Ga", 0.5, 0.5, 0.4919], ["Ga", 0.6667, 0.8333, 0.4919], ["Ga", 0.5, 0.0, 0.4919], ["Ga", 0.6667, 0.3333, 0.4919], ["Ga", 0.8333, 0.6667, 0.4919], ["Ga", 0.8333, 0.1667, 0.4919], ["N", 0.1667, 0.6667, 0.4781], ["N", 0.3333, 1.0, 0.4781], ["N", 0.1667, 0.1667, 0.4781], ["N", 0.3333, 0.5, 0.4781], ["N", 0.5, 0.8333, 0.4781], ["N", 0.5, 0.3333, 0.4781], ["N", 0.6667, 0.6667, 0.4781], ["N", 0.8333, 1.0, 0.4781], ["N", 0.6667, 0.1667, 0.4781], ["N", 0.8333, 0.5, 0.4781], ["N", 0.0, 0.8333, 0.4781], ["N", 1.0, 0.3333, 0.4781], ["Ga", 0.1667, 0.6667, 0.436], ["Ga", 0.3333, 1.0, 0.436], ["Ga", 0.1667, 0.1667, 0.436], ["Ga", 0.3333, 0.5, 0.436], ["Ga", 0.5, 0.8333, 0.436], ["Ga", 0.5, 0.3333, 0.436], ["Ga", 0.6667, 0.6667, 0.436], ["Ga", 0.8333, 1.0, 0.436], ["Ga", 0.6667, 0.1667, 0.436], ["Ga", 0.8333, 0.5, 0.436], ["Ga", 0.0, 0.8333, 0.436], ["Ga", 1.0, 0.3333, 0.436], ["N", 0.0, 0.5, 0.4223], ["N", 0.1667, 0.8333, 0.4223], ["N", 0.0, 0.0, 0.4223], ["N", 0.1667, 0.3333, 0.4223], ["N", 0.3333, 0.6667, 0.4223], ["N", 0.3333, 0.1667, 0.4223], ["N", 0.5, 0.5, 0.4223], ["N", 0.6667, 0.8333, 0.4223], ["N", 0.5, 0.0, 0.4223], ["N", 0.6667, 0.3333, 0.4223], ["N", 0.8333, 0.6667, 0.4223], ["N", 0.8333, 0.1667, 0.4223], ["Ga", 0.0, 0.5, 0.3802], ["Ga", 0.1667, 0.8333, 0.3802], ["Ga", 0.0, 0.0, 0.3802], ["Ga", 0.1667, 0.3333, 0.3802], ["Ga", 0.3333, 0.6667, 0.3802], ["Ga", 0.3333, 0.1667, 0.3802], ["Ga", 0.5, 0.5, 0.3802], ["Ga", 0.6667, 0.8333, 0.3802], ["Ga", 0.5, 0.0, 0.3802], ["Ga", 0.6667, 0.3333, 0.3802], ["Ga", 0.8333, 0.6667, 0.3802], ["Ga", 0.8333, 0.1667, 0.3802], ["N", 0.1667, 0.6667, 0.3664], ["N", 0.3333, 1.0, 0.3664], ["N", 0.1667, 0.1667, 0.3664], ["N", 0.3333, 0.5, 0.3664], ["N", 0.5, 0.8333, 0.3664], ["N", 0.5, 0.3333, 0.3664], ["N", 0.6667, 0.6667, 0.3664], ["N", 0.8333, 1.0, 0.3664], ["N", 0.6667, 0.1667, 0.3664], ["N", 0.8333, 0.5, 0.3664], ["N", 0.0, 0.8333, 0.3664], ["N", 1.0, 0.3333, 0.3664], ["H", 0.3333, 1.0, 0.3444], ["H", 0.1667, 0.1667, 0.3444], ["H", 0.3333, 0.5, 0.3444], ["H", 0.5, 0.8333, 0.3444], ["H", 0.6667, 0.6667, 0.3444], ["H", 0.6667, 0.1667, 0.3444], ["H", 0.8333, 0.5, 0.3444], ["H", 0.0, 0.8333, 0.3444], ["H", 1.0, 0.3333, 0.3444], ["Ga", 0.9997, 0.4997, 0.0074], ["Ga", 0.1624, 0.8346, 0.0034], ["Ga", 0.0037, 1.0, 0.9958], ["Ga", 0.1697, 0.3322, 0.001], ["Ga", 0.3331, 0.665, 0.0027], ["Ga", 0.3382, 0.162, 0.9997], ["Ga", 0.4996, 0.5013, 0.002], ["Ga", 0.6671, 0.8353, 0.9977], ["Ga", 0.492, 0.9954, 0.9984], ["Ga", 0.6693, 0.3365, 0.9993], ["Ga", 0.8337, 0.6696, 0.0011], ["Ga", 0.8284, 0.1703, 0.9962], ["N", 0.1671, 0.6666, 0.0154], ["N", 0.3311, 0.9976, 0.0154], ["N", 0.1692, 0.1648, 0.0123], ["N", 0.332, 0.4983, 0.0153], ["N", 0.5001, 0.8336, 0.0132], ["N", 0.501, 0.3341, 0.0131], ["N", 0.6657, 0.6678, 0.0142], ["N", 0.8373, 0.0059, 0.0102], ["N", 0.6607, 0.1637, 0.0125], ["N", 0.835, 0.5034, 0.0149], ["N", 0.9963, 0.837, 0.0148], ["N", 0.0011, 0.3316, 0.013], ["Ga", 0.168, 0.6679, 0.0575], ["Ga", 0.3342, 0.0005, 0.0566], ["Ga", 0.1667, 0.1648, 0.0551], ["Ga", 0.3333, 0.4995, 0.0569], ["Ga", 0.5014, 0.8347, 0.0555], ["Ga", 0.5, 0.333, 0.0556], ["Ga", 0.6666, 0.6677, 0.0559], ["Ga", 0.8346, 0.001, 0.0539], ["Ga", 0.6658, 0.1657, 0.0548], ["Ga", 0.8318, 0.5005, 0.057], ["Ga", 0.999, 0.8347, 0.0562], ["Ga", 0.9996, 0.3307, 0.0563], ["N", 0.0, 0.5, 0.0697], ["N", 0.1667, 0.8333, 0.0697], ["N", 0.0, 0.0, 0.0697], ["N", 0.1667, 0.3333, 0.0697], ["N", 0.3333, 0.6667, 0.0697], ["N", 0.3333, 0.1667, 0.0697], ["N", 0.5, 0.5, 0.0697], ["N", 0.6667, 0.8333, 0.0697], ["N", 0.5, 0.0, 0.0697], ["N", 0.6667, 0.3333, 0.0697], ["N", 0.8333, 0.6667, 0.0697], ["N", 0.8333, 0.1667, 0.0697], ["Ga", 0.0, 0.5, 0.1118], ["Ga", 0.1667, 0.8333, 0.1118], ["Ga", 0.0, 0.0, 0.1118], ["Ga", 0.1667, 0.3333, 0.1118], ["Ga", 0.3333, 0.6667, 0.1118], ["Ga", 0.3333, 0.1667, 0.1118], ["Ga", 0.5, 0.5, 0.1118], ["Ga", 0.6667, 0.8333, 0.1118], ["Ga", 0.5, 0.0, 0.1118], ["Ga", 0.6667, 0.3333, 0.1118], ["Ga", 0.8333, 0.6667, 0.1118], ["Ga", 0.8333, 0.1667, 0.1118], ["N", 0.1667, 0.6667, 0.1255], ["N", 0.3333, 1.0, 0.1255], ["N", 0.1667, 0.1667, 0.1255], ["N", 0.3333, 0.5, 0.1255], ["N", 0.5, 0.8333, 0.1255], ["N", 0.5, 0.3333, 0.1255], ["N", 0.6667, 0.6667, 0.1255], ["N", 0.8333, 1.0, 0.1255], ["N", 0.6667, 0.1667, 0.1255], ["N", 0.8333, 0.5, 0.1255], ["N", 0.0, 0.8333, 0.1255], ["N", 1.0, 0.3333, 0.1255], ["Ga", 0.1667, 0.6667, 0.1676], ["Ga", 0.3333, 1.0, 0.1676], ["Ga", 0.1667, 0.1667, 0.1676], ["Ga", 0.3333, 0.5, 0.1676], ["Ga", 0.5, 0.8333, 0.1676], ["Ga", 0.5, 0.3333, 0.1676], ["Ga", 0.6667, 0.6667, 0.1676], ["Ga", 0.8333, 1.0, 0.1676], ["Ga", 0.6667, 0.1667, 0.1676], ["Ga", 0.8333, 0.5, 0.1676], ["Ga", 0.0, 0.8333, 0.1676], ["Ga", 1.0, 0.3333, 0.1676], ["N", 0.0, 0.5, 0.1814], ["N", 0.1667, 0.8333, 0.1814], ["N", 0.0, 0.0, 0.1814], ["N", 0.1667, 0.3333, 0.1814], ["N", 0.3333, 0.6667, 0.1814], ["N", 0.3333, 0.1667, 0.1814], ["N", 0.5, 0.5, 0.1814], ["N", 0.6667, 0.8333, 0.1814], ["N", 0.5, 0.0, 0.1814], ["N", 0.6667, 0.3333, 0.1814], ["N", 0.8333, 0.6667, 0.1814], ["N", 0.8333, 0.1667, 0.1814], ["Ga", 0.0, 0.5, 0.2235], ["Ga", 0.1667, 0.8333, 0.2235], ["Ga", 0.0, 0.0, 0.2235], ["Ga", 0.1667, 0.3333, 0.2235], ["Ga", 0.3333, 0.6667, 0.2235], ["Ga", 0.3333, 0.1667, 0.2235], ["Ga", 0.5, 0.5, 0.2235], ["Ga", 0.6667, 0.8333, 0.2235], ["Ga", 0.5, 0.0, 0.2235], ["Ga", 0.6667, 0.3333, 0.2235], ["Ga", 0.8333, 0.6667, 0.2235], ["Ga", 0.8333, 0.1667, 0.2235], ["N", 0.1667, 0.6667, 0.2373], ["N", 0.3333, 1.0, 0.2373], ["N", 0.1667, 0.1667, 0.2373], ["N", 0.3333, 0.5, 0.2373], ["N", 0.5, 0.8333, 0.2373], ["N", 0.5, 0.3333, 0.2373], ["N", 0.6667, 0.6667, 0.2373], ["N", 0.8333, 1.0, 0.2373], ["N", 0.6667, 0.1667, 0.2373], ["N", 0.8333, 0.5, 0.2373], ["N", 0.0, 0.8333, 0.2373], ["N", 1.0, 0.3333, 0.2373], ["H", 0.3333, 1.0, 0.2592], ["H", 0.1667, 0.1667, 0.2592], ["H", 0.3333, 0.5, 0.2592], ["H", 0.5, 0.8333, 0.2592], ["H", 0.6667, 0.6667, 0.2592], ["H", 0.6667, 0.1667, 0.2592], ["H", 0.8333, 0.5, 0.2592], ["H", 0.0, 0.8333, 0.2592], ["H", 1.0, 0.3333, 0.2592], ["Sc", 0.5225, 0.9193, 0.79], ["Sc", 0.1676, 0.6747, 0.7087], ["O", 0.1721, 0.6133, 0.7493], ["O", 0.8458, 0.8329, 0.6893], ["O", 0.7986, 0.7272, 0.9065], ["O", 0.5105, 0.1496, 0.6902], ["O", 0.548, 0.55, 0.8151], ["O", 0.8598, 0.3, 0.8498], ["O", 0.3004, 0.6267, 0.9627], ["O", 0.5618, 0.2262, 0.862], ["Sc", 0.9929, 0.314, 0.8173], ["Sc", 0.6664, 0.6756, 0.9401], ["O", 0.6126, 0.9556, 0.8291], ["Sc", 0.2083, 0.1811, 0.9357], ["O", 0.6505, 0.2146, 0.746], ["O", 0.9154, 0.9641, 0.7498], ["Sc", 0.1848, 0.8589, 0.8809], ["O", 0.2149, 0.3489, 0.9606], ["O", 0.3353, 0.3411, 0.6924], ["O", 0.1446, 0.2209, 0.9007], ["O", 0.1616, 0.9911, 0.688], ["Sc", 0.5749, 0.7327, 0.8291], ["O", 0.9015, 0.7118, 0.7943], ["O", 0.258, 0.0466, 0.7704], ["O", 0.8958, 0.2111, 0.7489], ["O", 0.5035, 0.4931, 0.6451], ["O", 0.1692, 0.5096, 0.6904], ["Sc", 0.928, 0.8156, 0.7273], ["O", 0.6393, 0.4149, 0.7769], ["O", 0.6593, 0.8217, 0.9588], ["O", 0.4876, 0.083, 0.8042], ["Sc", 0.5508, 0.0294, 0.7219], ["O", 0.9845, 0.4795, 0.6423], ["O", 0.3958, 0.503, 0.742], ["O", 0.6749, 0.9815, 0.7593], ["O", 0.5003, 0.9971, 0.6428], ["O", 0.8329, 0.6636, 0.643], ["Sc", 0.2624, 0.7812, 0.9405], ["O", 0.671, 0.4897, 0.6899], ["O", 0.9321, 0.0961, 0.7945], ["Si", 0.3503, 0.3506, 0.7286], ["Sc", 0.8478, 0.5039, 0.6671], ["O", 0.3341, 0.9517, 0.914], ["O", 0.0267, 0.9128, 0.8852], ["O", 0.2869, 0.0688, 0.863], ["O", 0.8356, 0.161, 0.6433], ["Sc", 0.2403, 0.6495, 0.8339], ["O", 0.3478, 0.2373, 0.8047], ["O", 0.0484, 0.0054, 0.9559], ["Sc", 0.8973, 0.8802, 0.81], ["O", 0.0006, 0.1667, 0.6877], ["O", 0.5062, 0.6705, 0.6875], ["O", 0.1295, 0.7985, 0.9654], ["Sc", 0.4988, 0.8276, 0.6669], ["O", 0.6635, 0.0042, 0.6902], ["O", 0.0976, 0.0134, 0.8223], ["Si", 0.7529, 0.2916, 0.9401], ["O", 0.7686, 0.6407, 0.7408], ["Sc", 0.9252, 0.4692, 0.8765], ["Sc", 0.2862, 0.5485, 0.7688], ["Sc", 0.2791, 0.999, 0.8186], ["O", 0.1253, 0.2841, 0.8454], ["O", 0.7027, 0.7994, 0.7955], ["Sc", 0.1614, 0.1611, 0.6706], ["O", 0.6014, 0.165, 0.929], ["O", 0.2054, 0.2347, 0.7425], ["O", 0.4819, 0.5247, 0.9618], ["Sc", 0.6944, 0.4358, 0.7329], ["Si", 0.8468, 0.0538, 0.7625], ["O", 0.3546, 0.6693, 0.6422], ["Sc", 0.36, 0.4036, 0.8248], ["Si", 0.8065, 0.2824, 0.7614], ["O", 0.3468, 0.5259, 0.9154], ["O", 0.1733, 0.337, 0.6448], ["O", 0.3589, 0.8518, 0.6946], ["O", 0.0012, 0.0019, 0.6434], ["O", 0.8335, 0.2278, 0.9593], ["Sc", 0.9918, 0.8069, 0.9358], ["Sc", 0.6762, 0.1724, 0.6644], ["O", 0.177, 0.8479, 0.642], ["Sc", 0.6622, 0.1612, 0.8342], ["Sc", 0.6955, 0.6139, 0.7828], ["Sc", 0.8384, 0.003, 0.6701], ["O", 0.3684, 0.5769, 0.8497], ["O", 0.1064, 0.8049, 0.7412], ["Sc", 0.3317, 0.5131, 0.6689], ["O", 0.3579, 0.1488, 0.9599], ["O", 0.3388, 0.1701, 0.6453], ["Sc", 0.6668, 0.6634, 0.6704], ["O", 0.074, 0.5253, 0.8082], ["O", 0.2661, 0.8328, 0.8461], ["Si", 0.4346, 0.0905, 0.9349], ["O", 0.1265, 0.5297, 0.8711], ["O", 0.7941, 0.2534, 0.796], ["O", 0.6613, 0.3317, 0.6431], ["O", 0.4013, 0.7091, 0.7993], ["Sc", 0.158, 0.1689, 0.7819], ["O", 0.4312, 0.9634, 0.9606], ["O", 0.3982, 0.9296, 0.7519], ["O", 0.4005, 0.2014, 0.9109], ["Sc", 0.0236, 0.6249, 0.7776], ["Sc", 0.0058, 0.342, 0.6707], ["Si", 0.8781, 0.7661, 0.8751], ["Sc", 0.5042, 0.3284, 0.6698], ["Sc", 0.0108, 0.8309, 0.6636], ["O", 0.8293, 0.334, 0.6878], ["Sc", 0.1287, 0.1207, 0.8628], ["O", 0.7101, 0.3814, 0.9619], ["O", 0.9916, 0.6726, 0.6916], ["O", 0.206, 0.8164, 0.7922], ["Si", 0.3337, 0.5073, 0.9491], ["Si", 0.2425, 0.8985, 0.7613], ["O", 0.202, 0.3732, 0.7934], ["Sc", 0.2332, 0.4291, 0.8795], ["O", 0.4724, 0.3105, 0.7339], ["O", 0.3746, 0.3277, 0.8652], ["O", 0.6755, 0.8353, 0.6443], ["O", 0.0973, 0.7253, 0.9143], ["Sc", 0.4803, 0.2257, 0.775], ["O", 0.8483, 0.3867, 0.914], ["O", 0.9291, 0.6572, 0.866], ["O", 0.8785, 0.4479, 0.7534], ["Sc", 0.3301, 0.991, 0.6688], ["O", 0.8293, 0.6898, 0.9619], ["O", 0.7982, 0.8037, 0.8502], ["Si", 0.424, 0.2167, 0.8753]]}, "structure_after_r2scan": {"lattice_angstrom": [[9.567, 5.524, 0.0], [-9.567, 5.524, 0.0], [0.0, 0.0, 46.478]], "sites_fractional": [["Ga", 0.9992, 0.4976, 0.6035], ["Ga", 0.1678, 0.8323, 0.6027], ["Ga", 0.9992, 0.9997, 0.6034], ["Ga", 0.1666, 0.3332, 0.6046], ["Ga", 0.3332, 0.6657, 0.6031], ["Ga", 0.333, 0.1658, 0.6045], ["Ga", 0.4985, 0.4981, 0.6048], ["Ga", 0.6666, 0.8327, 0.6041], ["Ga", 0.4988, 0.9984, 0.6027], ["Ga", 0.6654, 0.3334, 0.6029], ["Ga", 0.8314, 0.6647, 0.6029], ["Ga", 0.8346, 0.1659, 0.6034], ["N", 0.166, 0.6648, 0.5897], ["N", 0.3338, 0.0013, 0.5895], ["N", 0.1671, 0.1664, 0.5905], ["N", 0.3332, 0.4979, 0.5901], ["N", 0.5011, 0.8331, 0.5895], ["N", 0.4981, 0.3323, 0.5901], ["N", 0.6642, 0.665, 0.5902], ["N", 0.8326, 0.9985, 0.5898], ["N", 0.6673, 0.1667, 0.59], ["N", 0.8323, 0.499, 0.5894], ["N", 0.999, 0.8325, 0.5898], ["N", 0.0009, 0.3315, 0.5897], ["Ga", 0.1666, 0.6663, 0.5479], ["Ga", 0.3336, 0.0007, 0.5478], ["Ga", 0.167, 0.167, 0.5484], ["Ga", 0.3333, 0.4994, 0.5482], ["Ga", 0.5004, 0.8333, 0.5479], ["Ga", 0.4994, 0.3333, 0.5481], ["Ga", 0.6659, 0.6663, 0.5482], ["Ga", 0.8331, 0.9997, 0.548], ["Ga", 0.667, 0.1668, 0.548], ["Ga", 0.8334, 0.4999, 0.5478], ["Ga", 0.9998, 0.8333, 0.5479], ["Ga", 0.0005, 0.3331, 0.548], ["N", 0.0, 0.5, 0.534], ["N", 0.1667, 0.8333, 0.534], ["N", 0.0, 0.0, 0.534], ["N", 0.1667, 0.3333, 0.534], ["N", 0.3333, 0.6667, 0.534], ["N", 0.3333, 0.1667, 0.534], ["N", 0.5, 0.5, 0.534], ["N", 0.6667, 0.8333, 0.534], ["N", 0.5, 0.0, 0.534], ["N", 0.6667, 0.3333, 0.534], ["N", 0.8333, 0.6667, 0.534], ["N", 0.8333, 0.1667, 0.534], ["Ga", 0.0, 0.5, 0.4919], ["Ga", 0.1667, 0.8333, 0.4919], ["Ga", 0.0, 0.0, 0.4919], ["Ga", 0.1667, 0.3333, 0.4919], ["Ga", 0.3333, 0.6667, 0.4919], ["Ga", 0.3333, 0.1667, 0.4919], ["Ga", 0.5, 0.5, 0.4919], ["Ga", 0.6667, 0.8333, 0.4919], ["Ga", 0.5, 0.0, 0.4919], ["Ga", 0.6667, 0.3333, 0.4919], ["Ga", 0.8333, 0.6667, 0.4919], ["Ga", 0.8333, 0.1667, 0.4919], ["N", 0.1667, 0.6667, 0.4781], ["N", 0.3333, 1.0, 0.4781], ["N", 0.1667, 0.1667, 0.4781], ["N", 0.3333, 0.5, 0.4781], ["N", 0.5, 0.8333, 0.4781], ["N", 0.5, 0.3333, 0.4781], ["N", 0.6667, 0.6667, 0.4781], ["N", 0.8333, 1.0, 0.4781], ["N", 0.6667, 0.1667, 0.4781], ["N", 0.8333, 0.5, 0.4781], ["N", 0.0, 0.8333, 0.4781], ["N", 1.0, 0.3333, 0.4781], ["Ga", 0.1667, 0.6667, 0.436], ["Ga", 0.3333, 1.0, 0.436], ["Ga", 0.1667, 0.1667, 0.436], ["Ga", 0.3333, 0.5, 0.436], ["Ga", 0.5, 0.8333, 0.436], ["Ga", 0.5, 0.3333, 0.436], ["Ga", 0.6667, 0.6667, 0.436], ["Ga", 0.8333, 1.0, 0.436], ["Ga", 0.6667, 0.1667, 0.436], ["Ga", 0.8333, 0.5, 0.436], ["Ga", 0.0, 0.8333, 0.436], ["Ga", 1.0, 0.3333, 0.436], ["N", 0.0, 0.5, 0.4223], ["N", 0.1667, 0.8333, 0.4223], ["N", 0.0, 0.0, 0.4223], ["N", 0.1667, 0.3333, 0.4223], ["N", 0.3333, 0.6667, 0.4223], ["N", 0.3333, 0.1667, 0.4223], ["N", 0.5, 0.5, 0.4223], ["N", 0.6667, 0.8333, 0.4223], ["N", 0.5, 0.0, 0.4223], ["N", 0.6667, 0.3333, 0.4223], ["N", 0.8333, 0.6667, 0.4223], ["N", 0.8333, 0.1667, 0.4223], ["Ga", 0.0, 0.5, 0.3802], ["Ga", 0.1667, 0.8333, 0.3802], ["Ga", 0.0, 0.0, 0.3802], ["Ga", 0.1667, 0.3333, 0.3802], ["Ga", 0.3333, 0.6667, 0.3802], ["Ga", 0.3333, 0.1667, 0.3802], ["Ga", 0.5, 0.5, 0.3802], ["Ga", 0.6667, 0.8333, 0.3802], ["Ga", 0.5, 0.0, 0.3802], ["Ga", 0.6667, 0.3333, 0.3802], ["Ga", 0.8333, 0.6667, 0.3802], ["Ga", 0.8333, 0.1667, 0.3802], ["N", 0.1667, 0.6667, 0.3664], ["N", 0.3333, 1.0, 0.3664], ["N", 0.1667, 0.1667, 0.3664], ["N", 0.3333, 0.5, 0.3664], ["N", 0.5, 0.8333, 0.3664], ["N", 0.5, 0.3333, 0.3664], ["N", 0.6667, 0.6667, 0.3664], ["N", 0.8333, 1.0, 0.3664], ["N", 0.6667, 0.1667, 0.3664], ["N", 0.8333, 0.5, 0.3664], ["N", 0.0, 0.8333, 0.3664], ["N", 1.0, 0.3333, 0.3664], ["H", 0.3333, 1.0, 0.3444], ["H", 0.1667, 0.1667, 0.3444], ["H", 0.3333, 0.5, 0.3444], ["H", 0.5, 0.8333, 0.3444], ["H", 0.6667, 0.6667, 0.3444], ["H", 0.6667, 0.1667, 0.3444], ["H", 0.8333, 0.5, 0.3444], ["H", 0.0, 0.8333, 0.3444], ["H", 1.0, 0.3333, 0.3444], ["Ga", 0.0004, 0.5011, 0.0065], ["Ga", 0.1629, 0.8349, 0.003], ["Ga", 0.0046, 1.0, 0.9956], ["Ga", 0.1701, 0.3328, 0.0008], ["Ga", 0.3338, 0.6656, 0.0026], ["Ga", 0.339, 0.1631, 0.9997], ["Ga", 0.5001, 0.5018, 0.0018], ["Ga", 0.6674, 0.8358, 0.9977], ["Ga", 0.4924, 0.9959, 0.9984], ["Ga", 0.6697, 0.3364, 0.9993], ["Ga", 0.8339, 0.6698, 0.0009], ["Ga", 0.8285, 0.1699, 0.9963], ["N", 0.1679, 0.6671, 0.0153], ["N", 0.3312, 0.9982, 0.0154], ["N", 0.17, 0.1658, 0.0123], ["N", 0.3326, 0.4989, 0.0153], ["N", 0.5004, 0.8342, 0.0133], ["N", 0.5019, 0.335, 0.0132], ["N", 0.6661, 0.6683, 0.0142], ["N", 0.8382, 0.0061, 0.0104], ["N", 0.6613, 0.164, 0.0128], ["N", 0.8356, 0.5037, 0.0149], ["N", 0.9969, 0.8371, 0.0147], ["N", 0.0013, 0.3325, 0.0129], ["Ga", 0.1679, 0.6679, 0.0573], ["Ga", 0.3341, 0.0005, 0.0564], ["Ga", 0.1667, 0.165, 0.0549], ["Ga", 0.3333, 0.4996, 0.0567], ["Ga", 0.5014, 0.8348, 0.0554], ["Ga", 0.5001, 0.3332, 0.0555], ["Ga", 0.6666, 0.6677, 0.0558], ["Ga", 0.8347, 0.001, 0.0538], ["Ga", 0.6656, 0.1656, 0.0548], ["Ga", 0.832, 0.5007, 0.0568], ["Ga", 0.999, 0.8347, 0.056], ["Ga", 0.9997, 0.3311, 0.056], ["N", 0.0, 0.5, 0.0697], ["N", 0.1667, 0.8333, 0.0697], ["N", 0.0, 0.0, 0.0697], ["N", 0.1667, 0.3333, 0.0697], ["N", 0.3333, 0.6667, 0.0697], ["N", 0.3333, 0.1667, 0.0697], ["N", 0.5, 0.5, 0.0697], ["N", 0.6667, 0.8333, 0.0697], ["N", 0.5, 0.0, 0.0697], ["N", 0.6667, 0.3333, 0.0697], ["N", 0.8333, 0.6667, 0.0697], ["N", 0.8333, 0.1667, 0.0697], ["Ga", 0.0, 0.5, 0.1118], ["Ga", 0.1667, 0.8333, 0.1118], ["Ga", 0.0, 0.0, 0.1118], ["Ga", 0.1667, 0.3333, 0.1118], ["Ga", 0.3333, 0.6667, 0.1118], ["Ga", 0.3333, 0.1667, 0.1118], ["Ga", 0.5, 0.5, 0.1118], ["Ga", 0.6667, 0.8333, 0.1118], ["Ga", 0.5, 0.0, 0.1118], ["Ga", 0.6667, 0.3333, 0.1118], ["Ga", 0.8333, 0.6667, 0.1118], ["Ga", 0.8333, 0.1667, 0.1118], ["N", 0.1667, 0.6667, 0.1255], ["N", 0.3333, 1.0, 0.1255], ["N", 0.1667, 0.1667, 0.1255], ["N", 0.3333, 0.5, 0.1255], ["N", 0.5, 0.8333, 0.1255], ["N", 0.5, 0.3333, 0.1255], ["N", 0.6667, 0.6667, 0.1255], ["N", 0.8333, 1.0, 0.1255], ["N", 0.6667, 0.1667, 0.1255], ["N", 0.8333, 0.5, 0.1255], ["N", 0.0, 0.8333, 0.1255], ["N", 1.0, 0.3333, 0.1255], ["Ga", 0.1667, 0.6667, 0.1676], ["Ga", 0.3333, 1.0, 0.1676], ["Ga", 0.1667, 0.1667, 0.1676], ["Ga", 0.3333, 0.5, 0.1676], ["Ga", 0.5, 0.8333, 0.1676], ["Ga", 0.5, 0.3333, 0.1676], ["Ga", 0.6667, 0.6667, 0.1676], ["Ga", 0.8333, 1.0, 0.1676], ["Ga", 0.6667, 0.1667, 0.1676], ["Ga", 0.8333, 0.5, 0.1676], ["Ga", 0.0, 0.8333, 0.1676], ["Ga", 1.0, 0.3333, 0.1676], ["N", 0.0, 0.5, 0.1814], ["N", 0.1667, 0.8333, 0.1814], ["N", 0.0, 0.0, 0.1814], ["N", 0.1667, 0.3333, 0.1814], ["N", 0.3333, 0.6667, 0.1814], ["N", 0.3333, 0.1667, 0.1814], ["N", 0.5, 0.5, 0.1814], ["N", 0.6667, 0.8333, 0.1814], ["N", 0.5, 0.0, 0.1814], ["N", 0.6667, 0.3333, 0.1814], ["N", 0.8333, 0.6667, 0.1814], ["N", 0.8333, 0.1667, 0.1814], ["Ga", 0.0, 0.5, 0.2235], ["Ga", 0.1667, 0.8333, 0.2235], ["Ga", 0.0, 0.0, 0.2235], ["Ga", 0.1667, 0.3333, 0.2235], ["Ga", 0.3333, 0.6667, 0.2235], ["Ga", 0.3333, 0.1667, 0.2235], ["Ga", 0.5, 0.5, 0.2235], ["Ga", 0.6667, 0.8333, 0.2235], ["Ga", 0.5, 0.0, 0.2235], ["Ga", 0.6667, 0.3333, 0.2235], ["Ga", 0.8333, 0.6667, 0.2235], ["Ga", 0.8333, 0.1667, 0.2235], ["N", 0.1667, 0.6667, 0.2373], ["N", 0.3333, 1.0, 0.2373], ["N", 0.1667, 0.1667, 0.2373], ["N", 0.3333, 0.5, 0.2373], ["N", 0.5, 0.8333, 0.2373], ["N", 0.5, 0.3333, 0.2373], ["N", 0.6667, 0.6667, 0.2373], ["N", 0.8333, 1.0, 0.2373], ["N", 0.6667, 0.1667, 0.2373], ["N", 0.8333, 0.5, 0.2373], ["N", 0.0, 0.8333, 0.2373], ["N", 1.0, 0.3333, 0.2373], ["H", 0.3333, 1.0, 0.2592], ["H", 0.1667, 0.1667, 0.2592], ["H", 0.3333, 0.5, 0.2592], ["H", 0.5, 0.8333, 0.2592], ["H", 0.6667, 0.6667, 0.2592], ["H", 0.6667, 0.1667, 0.2592], ["H", 0.8333, 0.5, 0.2592], ["H", 0.0, 0.8333, 0.2592], ["H", 1.0, 0.3333, 0.2592], ["Sc", 0.5152, 0.9172, 0.7899], ["Sc", 0.163, 0.6741, 0.7089], ["O", 0.1659, 0.6102, 0.7494], ["O", 0.8411, 0.8299, 0.6893], ["O", 0.7958, 0.7291, 0.9071], ["O", 0.5058, 0.1484, 0.69], ["O", 0.5403, 0.5494, 0.8144], ["O", 0.8544, 0.2952, 0.8495], ["O", 0.3008, 0.6272, 0.9627], ["O", 0.559, 0.2274, 0.8622], ["Sc", 0.988, 0.3103, 0.8173], ["Sc", 0.6646, 0.6748, 0.9401], ["O", 0.6064, 0.9525, 0.8288], ["Sc", 0.2078, 0.1807, 0.9356], ["O", 0.643, 0.212, 0.746], ["O", 0.9071, 0.962, 0.7491], ["Sc", 0.1899, 0.8656, 0.8814], ["O", 0.2137, 0.3492, 0.9606], ["O", 0.3296, 0.3392, 0.6924], ["O", 0.143, 0.2169, 0.9009], ["O", 0.158, 0.9898, 0.6877], ["Sc", 0.569, 0.7321, 0.8291], ["O", 0.8978, 0.7112, 0.7934], ["O", 0.2507, 0.0438, 0.7706], ["O", 0.8883, 0.2083, 0.7488], ["O", 0.4991, 0.4912, 0.645], ["O", 0.1644, 0.5105, 0.69], ["Sc", 0.9194, 0.8106, 0.7278], ["O", 0.6318, 0.412, 0.7769], ["O", 0.6577, 0.8212, 0.9591], ["O", 0.4825, 0.081, 0.8043], ["Sc", 0.5422, 0.0266, 0.7214], ["O", 0.9774, 0.4751, 0.642], ["O", 0.3851, 0.4997, 0.7417], ["O", 0.6687, 0.9796, 0.7595], ["O", 0.4962, 0.9957, 0.6425], ["O", 0.8293, 0.6619, 0.6428], ["Sc", 0.2629, 0.7822, 0.9403], ["O", 0.6661, 0.4873, 0.6898], ["O", 0.9282, 0.0947, 0.7942], ["Si", 0.3424, 0.3475, 0.7286], ["Sc", 0.8432, 0.502, 0.6672], ["O", 0.3338, 0.9546, 0.9146], ["O", 0.0232, 0.9051, 0.8847], ["O", 0.2842, 0.0718, 0.8633], ["O", 0.8306, 0.1584, 0.6433], ["Sc", 0.2343, 0.6486, 0.8336], ["O", 0.3422, 0.2325, 0.8054], ["O", 0.0488, 0.0033, 0.9561], ["Sc", 0.8925, 0.8769, 0.8102], ["O", 0.9957, 0.165, 0.6875], ["O", 0.5017, 0.6689, 0.6873], ["O", 0.1273, 0.7942, 0.9654], ["Sc", 0.494, 0.8256, 0.6669], ["O", 0.6578, 0.0028, 0.69], ["O", 0.0924, 0.0122, 0.8227], ["Si", 0.7526, 0.2877, 0.9402], ["O", 0.758, 0.6369, 0.7408], ["Sc", 0.9172, 0.4621, 0.876], ["Sc", 0.2793, 0.5459, 0.7695], ["Sc", 0.2742, 0.9991, 0.8187], ["O", 0.1214, 0.2816, 0.8459], ["O", 0.6994, 0.7982, 0.7957], ["Sc", 0.1565, 0.1596, 0.6707], ["O", 0.6011, 0.1639, 0.9287], ["O", 0.198, 0.2307, 0.7424], ["O", 0.4806, 0.5235, 0.9618], ["Sc", 0.6861, 0.4326, 0.7331], ["Si", 0.8401, 0.0515, 0.7626], ["O", 0.351, 0.6677, 0.6419], ["Sc", 0.3559, 0.4004, 0.8251], ["Si", 0.799, 0.2791, 0.7615], ["O", 0.3449, 0.5251, 0.9154], ["O", 0.169, 0.3353, 0.6447], ["O", 0.3548, 0.8511, 0.6944], ["O", 0.9965, 0.9999, 0.6435], ["O", 0.832, 0.222, 0.9593], ["Sc", 0.9899, 0.8036, 0.9357], ["Sc", 0.6718, 0.1707, 0.6644], ["O", 0.1723, 0.8471, 0.6417], ["Sc", 0.6558, 0.1577, 0.8341], ["Sc", 0.6902, 0.6114, 0.7831], ["Sc", 0.8329, 0.0001, 0.6706], ["O", 0.3624, 0.5754, 0.8497], ["O", 0.1006, 0.8025, 0.7412], ["Sc", 0.3266, 0.5114, 0.669], ["O", 0.3593, 0.1517, 0.9602], ["O", 0.3348, 0.1687, 0.6451], ["Sc", 0.6623, 0.6608, 0.6706], ["O", 0.0705, 0.5215, 0.8075], ["O", 0.2598, 0.8323, 0.8463], ["Si", 0.4352, 0.0932, 0.9352], ["O", 0.1197, 0.5268, 0.8702], ["O", 0.7879, 0.2499, 0.796], ["O", 0.6565, 0.3298, 0.643], ["O", 0.3956, 0.708, 0.7995], ["Sc", 0.1527, 0.1674, 0.7821], ["O", 0.4317, 0.965, 0.9609], ["O", 0.3909, 0.9276, 0.7519], ["O", 0.3999, 0.2029, 0.9112], ["Sc", 0.0182, 0.6205, 0.7774], ["Sc", 0.0007, 0.3406, 0.6711], ["Si", 0.871, 0.7603, 0.8752], ["Sc", 0.499, 0.3263, 0.6701], ["Sc", 0.0066, 0.8292, 0.6638], ["O", 0.8241, 0.332, 0.6878], ["Sc", 0.1207, 0.116, 0.8627], ["O", 0.7098, 0.3775, 0.962], ["O", 0.9878, 0.6711, 0.6914], ["O", 0.2007, 0.8143, 0.7924], ["Si", 0.3327, 0.5072, 0.949], ["Si", 0.2355, 0.8959, 0.7615], ["O", 0.198, 0.3697, 0.7939], ["Sc", 0.2289, 0.4291, 0.8791], ["O", 0.4651, 0.3082, 0.7339], ["O", 0.376, 0.3325, 0.8658], ["O", 0.6714, 0.8336, 0.6442], ["O", 0.0997, 0.7269, 0.9141], ["Sc", 0.4742, 0.2227, 0.7751], ["O", 0.85, 0.3829, 0.9145], ["O", 0.9068, 0.6405, 0.8666], ["O", 0.8708, 0.4447, 0.7535], ["Sc", 0.3254, 0.9895, 0.6685], ["O", 0.8268, 0.6869, 0.9619], ["O", 0.7935, 0.8015, 0.8505], ["Si", 0.4221, 0.2196, 0.8755]]}, "definitions": "The barrier for holes is the channel's valence edge less the insulator's, and that for electrons is the insulator's conduction edge less the channel's. By our own rule, the glass's valence edge passes over one filled level for every 20 anions, which in oxides usually puts it 0.2 to 0.7 eV under the highest, and with nitrogen can put it further. Its conduction edge passes over up to as many empty levels that are spread over fewer than ten atoms.", "run_times": ["r²SCAN and HSE06 on the channel's crystal (4 atoms): 11 s on 16 vCPUs (Intel Xeon).", "melt, quench and vibrations of the glass with PET-MAD, 6 runs (104 atoms): 2,207 to 3,698 s each on 4 vCPUs (AMD EPYC).", "r²SCAN relaxation of the glass in the DFT code, 6 runs (104 atoms): 106 to 353 s each on 16 vCPUs (AMD EPYC, Intel Xeon).", "levels of the glass in the DFT code, once with HSE06 and twice with dielectric-dependent PBE0, 6 runs (104 atoms): 241 to 476 s each on 16 vCPUs (AMD EPYC, Intel Xeon).", "melt and quench of the insulator on the channel with PET-MAD, 10 runs (294 atoms): 1,360 to 2,120 s each on 16 vCPUs (AMD EPYC).", "r²SCAN relaxation of the stack in the DFT code, 10 runs (384 atoms): 360 to 620 s each on 16 vCPUs (AMD EPYC)."]}